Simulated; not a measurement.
{"formula": "FeNF2", "space_group": "C2/m", "property": "infrared spectrum", "method": {"name": "r²SCAN+U+rVV10 (U = 2.5 eV on Fe), from the harmonic vibrations at Γ and the Born charges, with those charges from Berry phases, and with the electronic permittivity in HSE06", "program": "dft", "known_error": "In our tests of r²SCAN on 200 measured infrared and Raman lines of 41 crystals, half of the frequencies were within 1.6% and nine in ten within 7%, soft ones worst, but no intensity was compared with a measurement; none of those tests was on a magnet."}, "notes": ["In our tests HSE06's electronic permittivity was 5% below the measured one in MnO, and 7 to 25% below PBEsol+U's in four oxides.", "By symmetry, the optical modes are 8Ag + 4Bg, seen in Raman spectra alone; and 3Au + 6Bu, seen in infrared spectra alone.", "Only a few kinds of bond are examined in naming a mode's motion, so it may also stretch others.", "The magnetic order has less symmetry than the atoms, and the modes are averaged over its domains, so any splitting that it causes is left out.", "The lines are at their harmonic, transverse frequencies. Stability away from Γ wasn't calculated. Intensities are areas, averaged over directions and for a mole of the formula as it's written. A relative one has the largest as 100, and is null where symmetry forbids the line. Brackets give the direction of the field that is absorbed. Only the main shares of the kinetic energy are given.", "The remaining notes are on the crystal's structure and ground state.", "In our tests on five chlorides and bromides, the gap in r²SCAN with a U was up to 1.5 eV too narrow. We have tested no fluoride, whose gap may be several eV too narrow.", "r²SCAN+U+rVV10 can choose the wrong magnetic order, or give one to a crystal that really has none."], "caution": "Some of these results are doubtful; see the notes after them.", "structure": {"cell": {"a": 14.122, "b": 3.335, "c": 5.456, "beta": 91.78}, "sites": [["Fe", "4i", 0.2478, 0, 0.2506], ["N", "4i", 0.0101, 0, 0.0976], ["F", "4i", 0.1842, 0, 0.5742], ["F", "4i", 0.3163, 0, 0.9323]], "relaxed_in": "r²SCAN+U+rVV10 (U = 2.5 eV on Fe)", "starting_structure": "a calculated one from the Alexandria database"}, "values": {"infrared_active_lines": 9, "strongest_line_cm-1": 295, "its_intensity_km_per_mol": 244, "total_intensity_km_per_mol": 606, "highest_polar_longitudinal_frequency_cm-1": 497, "lines": [{"frequency_cm-1": 27, "symmetry": "Bu (⊥ b)", "relative_intensity": 0, "raman_active": false, "kinetic_energy": "N 87%", "motion": "shifts N₂ groups"}, {"frequency_cm-1": 61, "symmetry": "Au (∥ b)", "relative_intensity": 0, "raman_active": false, "kinetic_energy": "N 87%", "motion": "shifts N₂ groups"}, {"frequency_cm-1": 69, "symmetry": "Ag", "relative_intensity": null, "raman_active": true, "kinetic_energy": "Fe 60%, N 29%"}, {"frequency_cm-1": 76, "symmetry": "Bg", "relative_intensity": null, "raman_active": true, "kinetic_energy": "N 100%", "motion": "turns N₂ groups"}, {"frequency_cm-1": 99, "symmetry": "Ag", "relative_intensity": null, "raman_active": true, "kinetic_energy": "N 71%, Fe 24%", "motion": "turns N₂ groups"}, {"frequency_cm-1": 101, "symmetry": "Bu (⊥ b)", "relative_intensity": 0, "raman_active": false, "kinetic_energy": "N 86%", "motion": "shifts N₂ groups"}, {"frequency_cm-1": 159, "symmetry": "Bg", "relative_intensity": null, "raman_active": true, "kinetic_energy": "Fe 82%, F 18%"}, {"frequency_cm-1": 225, "symmetry": "Au (∥ b)", "relative_intensity": 0, "raman_active": false, "kinetic_energy": "F 100%", "motion": "stretches Fe–F"}, {"frequency_cm-1": 239, "symmetry": "Ag", "relative_intensity": null, "raman_active": true, "kinetic_energy": "F 63%, Fe 36%"}, {"frequency_cm-1": 241, "symmetry": "Bg", "relative_intensity": null, "raman_active": true, "kinetic_energy": "F 100%", "motion": "stretches Fe–F"}, {"frequency_cm-1": 268, "symmetry": "Ag", "relative_intensity": null, "raman_active": true, "kinetic_energy": "F 100%", "motion": "stretches Fe–F"}, {"frequency_cm-1": 268, "symmetry": "Bu (⊥ b)", "relative_intensity": 0, "raman_active": false, "kinetic_energy": "F 100%"}, {"frequency_cm-1": 295, "symmetry": "Au (∥ b)", "relative_intensity": 100, "raman_active": false, "kinetic_energy": "F 60%, Fe 40%", "motion": "stretches Fe–F"}, {"frequency_cm-1": 310, "symmetry": "Ag", "relative_intensity": null, "raman_active": true, "kinetic_energy": "F 56%, Fe 44%", "motion": "stretches Fe–F"}, {"frequency_cm-1": 316, "symmetry": "Bu (⊥ b)", "relative_intensity": 76, "raman_active": false, "kinetic_energy": "F 60%, Fe 40%", "motion": "stretches Fe–F"}, {"frequency_cm-1": 353, "symmetry": "Bg", "relative_intensity": null, "raman_active": true, "kinetic_energy": "F 82%, Fe 18%", "motion": "stretches Fe–F"}, {"frequency_cm-1": 365, "symmetry": "Ag", "relative_intensity": null, "raman_active": true, "kinetic_energy": "F 100%"}, {"frequency_cm-1": 393, "symmetry": "Bu (⊥ b)", "relative_intensity": 70, "raman_active": false, "kinetic_energy": "F 61%, Fe 39%", "motion": "stretches Fe–F"}, {"frequency_cm-1": 413, "symmetry": "Bu (⊥ b)", "relative_intensity": 2, "raman_active": false, "kinetic_energy": "F 99%", "motion": "stretches Fe–F"}, {"frequency_cm-1": 429, "symmetry": "Ag", "relative_intensity": null, "raman_active": true, "kinetic_energy": "F 64%, Fe 36%", "motion": "stretches Fe–F"}, {"frequency_cm-1": 2406, "symmetry": "Ag", "relative_intensity": null, "raman_active": true, "kinetic_energy": "N 100%", "motion": "stretches N–N"}]}, "ground_state": {"method": "r²SCAN+U+rVV10", "program": "dft", "energy_above_hull_meV_per_atom": 99, "magnetic_order": "ferromagnetic", "kind_of_order_is_decided_in_this_method": false}, "notes_on_the_results": {"notes": ["The Born charges, as means over directions and each element's atoms, are 2.08 for Fe, 0.00 for N and −1.04 for F. A line's dipole needn't follow from the mean Born charges, since their principal values run from 1.29 to 2.60 for Fe and from −1.34 to −0.60 for F.", "The lowest vibration at Γ, at 27 cm⁻¹, is too near zero to tell whether the crystal would distort.", "The remaining notes are on the crystal's structure and ground state.", "The crystal's relaxation moved far from the starting structure.", "The crystal's relaxation began in space group P-1 with 8 atoms in the primitive cell, and ended within 0.03 Å of the higher symmetry of space group C2/m.", "The magnetic order is undecided, since the lowest states are too close to rank with confidence."]}, "run_times": {"this_property": ["r²SCAN+U+rVV10 finite-difference Γ-point phonons with their ground state (8 atoms, 84 k-points, spin-polarised): 12 min on 16 vCPUs (AMD EPYC).", "r²SCAN+U+rVV10 single point with Berry-phase polarisation, 25 runs (8 atoms, 140 k-points, spin-polarised): 10 to 23 s each on 16 vCPUs (AMD EPYC), summing to 6.2 min.", "HSE06 single point (8 atoms, 20 k-points, spin-polarised): 6.6 min on 16 vCPUs (AMD EPYC).", "HSE06 DFPT permittivity and Born charges with their ground state (8 atoms, 20 k-points, further k-points of its own for the field's response, spin-polarised): 98 s on 16 vCPUs (AMD EPYC).", "Together these used 7.0 vCPU-hours."]}}